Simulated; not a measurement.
{"formula": "Fe3Te2", "space_group": "Ibam", "property": "Bader charges", "method": {"name": "r²SCAN+rVV10, with Bader's analysis of the density", "program": "our DFT code", "known_error": "In our tests on over 100 crystals, our DFT code's and VASP's mean charges of an element differed by 0.01 e in the median, and by about 0.3 e at most, in perchlorates, where our DFT code's match a calculation with all the electrons."}, "notes": ["Sites are numbered by element in the order of the structure's list, and are given only where an element's atoms differ by 0.05 e or more.", "A Bader charge is not an oxidation state: in a salt it's usually smaller, and in an alloy it also counts how the atoms share the space.", "Our own script averages the atoms' charges, and gives any maximum of the density on a bond between two like atoms of a non-metal or metalloid to those atoms.", "Electrons between the atoms, as in an electride, count as an atom's unless the density has a maximum there.", "The values leave out spin–orbit coupling.", "The remaining notes are on the crystal's structure and ground state.", "r²SCAN+rVV10 can give a metal moments that are too large, or that the real one lacks, and can choose the wrong order.", "r²SCAN puts the magnetic metals Cr, Fe and Co too low in energy beside many of their compounds, so this crystal's energy above the hull may be too high."], "caution": "The crystal's structure or ground state is in some doubt; see the notes after the results.", "values": {"mean_charges_e": {"Fe": 0.34, "Te": -0.51}, "charges_of_unlike_sites_e": {"Fe1": 0.22, "Fe2": 0.4}, "mean_basin_volumes_Å3": {"Fe": 12.4, "Te": 33.0}}, "structure": {"cell": {"a": 6.235, "b": 14.088, "c": 4.691}, "sites": [["Fe", "4a", 0, 0, 0.25], ["Fe", "8j", 0.1416, 0.4439, 0], ["Te", "8j", 0.2402, 0.1365, 0]], "relaxed_in": "r²SCAN+rVV10", "starting_structure": "a calculated one from the Alexandria database"}, "ground_state": {"method": "r²SCAN+rVV10", "program": "our DFT code", "energy_above_hull_meV_per_atom": 70, "magnetic_order": "antiferromagnetic"}, "notes_on_the_results": {"notes": ["The remaining notes are on the crystal's structure and ground state.", "Another structure of this formula, one built by analogy in space group P2_1/m, lies 12 meV per atom below the crystal."]}, "run_times": {"this_property": ["Our DFT code, r²SCAN+rVV10 single point with Bader charges (20 atoms, 216 k-points, spin-polarised): 85 s on 16 vCPUs (Intel Xeon)."]}}